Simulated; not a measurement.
{"formula": "Y2MnFeGe2C", "space_group": "Cm", "property": "magnetocrystalline anisotropy and orbital moments", "method": {"name": "r²SCAN with spin–orbit coupling, in the projected form, by second variation, summed by tetrahedra, without the spins' canting", "program": "dft", "known_error": "On 20 ferromagnetic metals in our tests, given their measured structures and orders, it had the measured easy direction for 16 and the anisotropy constant within a factor of two for 10, but another order can reverse its sign. r²SCAN has no unique form for spins that can tilt. On 60 random magnets with small cells, in the DFT code but with smearing, older PAW data and coarser k-meshes, the spin–orbit part in its multicollinear form, which we trust less, differed from the projected form's by a median of 21%, and had the other sign for 6."}, "notes": ["The anisotropy is for 0 K, and includes the dipolar energy. We haven't tested the orbital moments against measurements.", "The remaining notes are on the crystal's structure and ground state.", "r²SCAN puts the magnetic metals Cr, Fe and Co too low in energy beside many of their compounds, so one that has been made can seem unstable, most of all where that element is among its competing phases.", "r²SCAN can give a metal moments that are too large, or that the real one lacks, and can choose the wrong order."], "caution": "The crystal's structure or ground state is in some doubt; see the notes after the results.", "values": {"anisotropy_constant_MJ_per_m3": 0.27, "anisotropy_energy_meV_per_magnetic_atom": 0.099, "easy_axis": "[1 0 0.85]", "hard_axis": "b", "direction_is_clear_of_the_k_point_error": true, "spin_magnetisation_T": 0.09, "orbital_moments_μB": {"spins along [1 0 0.85]": {"Mn": 0.016, "Fe": 0.073}, "spins along [0.07 0 1]": {"Mn": 0.01, "Fe": 0.045}}}, "structure": {"cell": {"a": 10.893, "b": 3.963, "c": 6.926, "beta": 127.74}, "sites": [["Y", "2a", 0, 0, 0], ["Y", "2a", 0.121, 0, 0.5745], ["Mn", "2a", 0.3629, 0, 0.1981], ["Fe", "2a", 0.7578, 0, 0.3731], ["Ge", "2a", 0.4024, 0, 0.5905], ["Ge", "2a", 0.7086, 0, 0.974], ["C", "2a", 0.5643, 0, 0.2903]], "relaxed_in": "r²SCAN", "starting_structure": "a calculated one from the Open Quantum Materials Database"}, "ground_state": {"method": "r²SCAN", "program": "dft", "energy_above_hull_meV_per_atom": 15, "magnetic_order": "ferrimagnetic", "kind_of_order_is_decided_in_this_method": false}, "notes_on_the_results": {"notes": ["In the calculated order, spins are opposed in all of the Fe–Mn pairs at 2.90 Å and in all at 3.69 Å. The real crystal's pattern can be another.", "Spin–orbit coupling is added to the collinear state by second variation. In r²SCAN the spin moments within atomic spheres are Mn 2.57, Fe −1.86, C −0.06 μB. The magnetic atoms are taken to be those of Mn and Fe.", "The easiest direction is [1 0 0.85]. Spins along [0.07 0 1] cost 0.099 meV per magnetic atom more, and along b, the hardest, 0.203. The barrier between the first two is K = 0.269 MJ/m³, to within about 0.034 from the k-points and how they are summed.", "In meV per magnetic atom, the energy along [0.07 0 1] less that along [1 0 0.85] is made of +0.099 from spin–orbit coupling in second variation with smearing, −0.005 from removing the smearing and +0.005 from the dipolar fields between the atoms (without a sample's shape). Half the change in each element's spin–orbit energy is Y +0.011, Mn −0.007, Fe +0.055, Ge +0.041, C +0.000. That splits what two elements cause together equally between them, and would add up to the first part if second order were exact.", "Orbital moments are means over a site's atoms, projected on orthogonalised (Löwdin) atomic orbitals, in second variation, and positive where parallel to the atom's spin.", "The anisotropy field 2|K|/M would be 7.4 T and the hardness 6.39, but no field, magnetic hardness or energy product is given as a value where μ₀M is under 0.2 T.", "The dipolar part is summed over the spin density of the run without spin–orbit coupling. It leaves out each atom's field on itself, taking an atom to be all the points that lie nearest to it. With touching spheres as the atoms, it would be −0.002 meV per magnetic atom, in place of +0.005.", "In its projected form, r²SCAN sees the spin density only along the direction that is being tested, so a tilt of the spins away from that direction has no exchange field. Symmetry lets the spins cant when they lie along some of these directions. The projected form leaves out the energy of that canting, which can exceed the whole anisotropy, and reverse its sign.", "The finest k-mesh has 2,880 points. The directions' energies are summed on it by tetrahedra, which have no smearing but converge more slowly with the k-mesh. The density, the spin and orbital moments and the elements' shares have a Gaussian smearing of 0.1 eV. The PAW data and the cutoff, of 561 eV, are the defaults of the DFT code.", "The remaining notes are on the crystal's structure and ground state.", "The magnetic order is undecided, since the lowest states are too close to rank with confidence."]}, "run_times": {"this_property": ["r²SCAN single point (7 atoms, 360 k-points, spin-polarised): 1.7 min on 4 vCPUs (Intel Xeon).", "NumPy and SciPy, dipolar sum over the spin density: 6 s on 4 vCPUs (Intel Xeon).", "r²SCAN single point with force-theorem magnetic anisotropy, continued from the converged state (7 atoms, 360 k-points, 2,880-point k-mesh for the non-self-consistent bands, spin-polarised): 22 min on 4 vCPUs (Intel Xeon).", "Together these used 95 vCPU-minutes."]}}